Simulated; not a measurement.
{"formula": "Mg2Mo3O8", "space_group": "P6_3mc", "property": "pair of antisites", "of": {"defect": "Mg and Mo on each other's sites", "charge": 0}, "method": {"name": "r²SCAN+U (U = 2.7 eV on Mo) supercell, relaxed in a fixed cell", "program": "dft", "known_error": "It wasn't checked against measurement; in our tests larger cells changed it by up to 0.52 eV, and may change it by more where the two atoms aren't neighbours or leave their sites."}, "notes": ["Two nearby atoms of unlike elements, from among Mg and Mo, were exchanged in a supercell of 78 atoms that repeats every 10.0 Å, and all atoms were relaxed in the fixed cell.", "Only the neutral defect was calculated, though in a crystal with a gap a charged one may cost less.", "An element's sites are numbered in the order in which the structure lists them.", "The remaining notes are on the crystal's structure and ground state.", "A U works against bonds between atoms of Mo or W, and favours moments in their place. There are such bonds in this crystal, whose energy above the hull may therefore be much too high, unless the competing phases have them too.", "In our tests on oxides, the gap in r²SCAN with a U missed measured ones by 0.5 eV on average, and was about as often too wide as too narrow."], "caution": "Some of these results are doubtful; see the notes after them.", "structure": {"cell": {"a": 5.764, "c": 9.91}, "sites": [["Mg", "2b", "1/3", "2/3", 0], ["Mg", "2b", "1/3", "2/3", 0.4347], ["Mo", "6c", 0.1456, 0.8544, 0.6964], ["O", "2a", 0, 0, 0.0532], ["O", "2b", "1/3", "2/3", 0.8021], ["O", "6c", 0.1677, 0.8323, 0.3128], ["O", "6c", 0.4873, 0.5127, 0.5801]], "relaxed_in": "r²SCAN+U (U = 2.7 eV on Mo)", "starting_structure": "a measured one from the Crystallography Open Database"}, "values": {"energy_to_exchange_two_nearby_atoms_eV": 0.73}, "ground_state": {"method": "r²SCAN+U", "program": "dft", "energy_above_hull_meV_per_atom": 68, "magnetic_order": "none"}, "notes_on_the_results": {"notes": ["The cheapest pair is Mg2–Mo (3.20 Å), whose exchange takes 0.73 eV.", "The mean distance to the atoms that were nearest to each site goes from 2.08 to 2.09 Å with Mo on Mg2's site (6 O) and from 2.04 to 2.05 Å with Mg on Mo's site (6 O, which end at 1.98 to 2.17 Å).", "The exchanged atoms' moments: Mo +1.6 μB, against +0.0 on its own site. Each is counted in a sphere whose size follows the atom's shortest bond, so part of a change can come from that. It has a moment of 4.00 μB. The crystal's gap in r²SCAN+U is 2.50 eV, and the swap leaves 1.0 electrons in it, about 0.3 eV above the valence band, and 1.0 electrons in it, about 0.8 eV above the valence band. Its empty levels lie down to about 0.2 eV under the conduction band, and further filled levels lie up to about 0.3 eV above the valence band.", "With a U, electrons can settle in several states. Those beside the swap weren't fully searched, and no start moved an electron between atoms, so a lower state may have been missed.", "A learned potential (PET-OMat) gave DFT its first guess, and found no other low minimum by pushing the atoms around this pair, leaving aside any in which it goes back. Further pairs were relaxed only with that potential, which puts Mg1–Mo (3.48 Å) and Mg1–Mo (3.54 Å) higher, though it can misrank them."]}, "run_times": {"this_property": ["The learned potential PET-OMat, relaxations of a supercell with an antisite pair (78 atoms, 3 defect positions): 69 s on 16 vCPUs (AMD EPYC).", "r²SCAN+U relaxation in a fixed cell, 3 runs (78 atoms, 2×2×2 k-mesh): from 27 s (5 steps) to 2.9 min (spin-polarised, 10 steps) on 16 vCPUs (AMD EPYC), summing to 4.8 min.", "r²SCAN+U single point, 3 runs (78 atoms, spin-polarised): from 59 s (2×2×2 k-mesh) to 2.7 min (25 k-points) on 16 vCPUs (AMD EPYC), summing to 5.2 min.", "r²SCAN+U single point, 2 runs (26 atoms): 12 s (24 k-points) and 20 s (75 k-points) on 4 vCPUs (AMD EPYC).", "Together these used 3.0 vCPU-hours.", "Its runs, timed or not, include those on the perfect crystal."]}}